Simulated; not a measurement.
{"formula": "AcCuZr2N4", "space_group": "Cmcm", "property": "relaxed structure and formation energy", "method": {"name": "r²SCAN", "program": "dft", "known_error": "On compounds other than oxides and halides in our tests, it missed measured formation enthalpies by 0.06 eV per atom and volumes by 1.6% on average."}, "notes": ["A learned potential took the relaxation's first steps, and DFT finished it. No distortion of lower symmetry was looked for, except any that an order of spins or orbitals brings, so the crystal may be unstable against one.", "The values with spin–orbit coupling rest on a further run, with no atom moved. All the others leave it out.", "The hull is built from a list of measured and predicted phases of these elements, in the same method. Most of those were relaxed by a learned potential and then loosely by DFT, which in a few left the potential's cell as it was.", "In our tests the cohesive energies of 22 transition metals missed by 0.4 eV per atom on average, and a compound carries its elements' errors in proportion.", "A label such as N1 counts that element's sites, in the structure's order.", "The formation energy is relative to fcc Cu, fcc Ac, ω-Zr (lower in r²SCAN than its usual form) and N₂ molecules.", "Our list of phases has no other structure of this formula, so none was compared.", "Actinium has no stable isotope, so this crystal is radioactive."], "caution": "Some of these results are doubtful; see the notes after them.", "values": {"formation_energy_eV_per_atom": -1.424, "energy_above_hull_meV_per_atom": 2, "cohesive_energy_eV_per_atom": 6.17, "band_gap_eV": 0.32, "gap_is_direct": false, "least_direct_gap_eV": 0.37, "density_g_per_cm3": 8.22, "volume_Å3_per_atom": 13.35, "magnetic_order": "none", "formation_energy_with_spin_orbit_eV_per_atom": -1.422, "band_gap_with_spin_orbit_eV": 0.32, "least_direct_gap_with_spin_orbit_eV": 0.36, "dimensions_of_bonding": 3, "is_polar": false, "nearest_neighbours_Å": {"Cu–N": 1.98, "Zr–N": 2.14, "Ac–N": 2.51}, "neighbours": {"Cu": "4 N (2 at 1.98 and 2 at 2.02 Å), 4 Zr at 2.79 Å and 3 Ac (1 at 2.98 and 2 at 3.12 Å) [CuN₄ tetrahedron]", "Ac": "8 N (2 at 2.51, 4 at 2.81 and 2 at 3.05 Å), 3 Cu (1 at 2.98 and 2 at 3.12 Å), 2 Ac at 3.37 Å and 10 Zr (2 at 3.68, 4 at 3.83 and 4 at 3.87 Å) [1 more N at 3.74 Å]", "Zr": "6 N at 2.14 to 2.35 Å, 2 Cu at 2.79 Å, 5 Zr (1 at 3.29, 2 at 3.32 and 2 at 3.37 Å) and 5 Ac (1 at 3.68, 2 at 3.83 and 2 at 3.87 Å) [ZrN₆ octahedron, angles 83 to 97°]", "N1": "4 Zr at 2.35 Å and 2 Ac at 3.05 Å", "N2": "2 Cu at 2.02 Å (113° apart), 2 Zr at 2.34 Å and 2 Ac at 2.51 Å", "N3": "1 Cu at 1.98 Å, 3 Zr (1 at 2.14 and 2 at 2.27 Å) and 2 Ac at 2.81 Å"}, "shortest_distances_of_other_pairs_Å": {"Cu–Cu": 3.37}, "lowest_mixture_of_other_formulas": [{"formula": "AcZr4N6", "space_group": "Cmcm", "share_of_atoms": 0.688, "formation_energy_eV_per_atom": -1.818, "structure_is_from": "Alexandria"}, {"formula": "AcN2", "space_group": "C2/c", "share_of_atoms": 0.188, "formation_energy_eV_per_atom": -0.937, "structure_is_from": "Alexandria"}, {"formula": "Cu", "share_of_atoms": 0.125}], "energy_above_that_mixture_meV_per_atom": 2}, "structure": {"cell": {"a": 3.372, "b": 11.199, "c": 11.316}, "sites": [["Cu", "4c", 0, 0.1645, 0.25], ["Ac", "4c", 0, 0.8987, 0.25], ["Zr", "8f", 0, 0.3646, 0.5558], ["N", "4a", 0, 0, 0], ["N", "4c", 0, 0.5647, 0.25], ["N", "8f", 0, 0.2624, 0.1045]], "relaxed_in": "r²SCAN", "before_relaxation": {"source": "a calculated one from the Alexandria database", "space_group": "Cmcm", "cell": {"a": 3.388, "b": 11.249, "c": 11.379}, "sites": [["Cu", "4c", 0, 0.1634, 0.25], ["Ac", "4c", 0, 0.8977, 0.25], ["Zr", "8f", 0, 0.3652, 0.5553], ["N", "4a", 0, 0, 0], ["N", "4c", 0, 0.5628, 0.25], ["N", "8f", 0, 0.2634, 0.1057]]}}, "notes_on_the_results": {"notes": ["With a gap as narrow as this crystal's, r²SCAN can put the wrong valley lowest, as it does in Ge.", "Through its 4 N, Cu shares edges with 3 Ac and 4 Zr, and corners with 2 Cu (Cu–N–Cu 113°), 2 Ac and 2 Zr. Through its 8 N, Ac shares faces with 2 Ac, edges with 3 Cu and 10 Zr, and corners with 2 Cu, 2 Ac and 4 Zr. Through its 6 N, Zr shares edges with 2 Cu, 5 Ac and 5 Zr, and corners with 1 Cu, 2 Ac and 3 Zr (Zr–N–Zr 140 to 180°).", "No moments survive from a start with parallel spins.", "The band gap is indirect, from Γ to a point near k = (0, 0.75, 0). The least direct gap lies at a point near k = (0, 0.75, 0). Here k is in the reciprocal axes of the conventional cell.", "In r²SCAN, a gap as narrow as this crystal's is often half the real one, or less."]}, "run_times": {"relaxation_and_ground_state": ["The learned potential PET-MAD, first guess at the structure, which DFT may not use (16 atoms): 10 s on 4 vCPUs (Intel Xeon).", "r²SCAN single point, 5 runs (16 atoms): from 19 s (80 k-points, light settings) to 69 s (48 k-points, spin-polarised) on 4 vCPUs (Intel Xeon), summing to 3.4 min.", "r²SCAN relaxation (16 atoms, 96 k-points, 8 steps): 47 s on 16 vCPUs (Intel Xeon).", "r²SCAN single point with band energies (16 atoms, 96 k-points, bands at 130 k-points): 27 s on 16 vCPUs (Intel Xeon).", "r²SCAN single point with band energies (16 atoms, 96 k-points, bands at 23 k-points): 38 s on 4 vCPUs (Intel Xeon).", "r²SCAN+SOC single point with band energies (16 atoms, 80 k-points, bands at 12 k-points): 1.7 min on 16 vCPUs (Intel Xeon).", "Together these used 63 vCPU-minutes."]}}